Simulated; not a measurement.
{"formula": "BaFe2S4", "space_group": "I4/m", "property": "Raman spectrum", "method": {"name": "harmonic modes at Γ, from force constants by displacements in r²SCAN, and Raman tensors by perturbation theory in PBEsol, with Placzek's formula for a powder's areas at 532 nm and 300 K, off resonance", "program": "The DFT code, with our own scripts for the modes, their symmetries and their areas", "known_error": "In our tests on 11 magnets with a gap, ten of them with a U, half of 62 measured Raman lines were met within 1.2%, and nine in ten within 3.8%."}, "notes": ["Strongest means of largest area. Widths aren't calculated, and a narrow line may stand taller.", "At third order the DFT code takes a magnet only in a GGA without a U, whose gap is usually far too narrow, and the response may then be several times too large. So the lines' areas, the permittivity and any longitudinal frequency are unsettled, and nothing that rests on them counts as a value.", "Only a few kinds of bond are examined in naming a mode's motion, so it may also stretch others.", "Scattering by magnons is left out.", "The remaining notes are on the crystal's structure and ground state.", "A real form can lie above another if it is made at high pressure or temperature. DFT can also misrank two forms, as r²SCAN puts rutile above anatase, and hcp Co above bcc.", "r²SCAN can choose the wrong magnetic order, or give one to a crystal that really has none."], "caution": "Some of these results are doubtful; see the notes after them.", "values": {"lines_allowed_by_symmetry": 7, "strongest_line_cm-1": null, "strongest_line_percent_of_area": null, "strongest_line_efficiency_1e-9_per_cm_per_sr": null, "total_efficiency_1e-9_per_cm_per_sr": null, "lines": [{"frequency_cm-1": 124, "symmetry": "Ag", "area_percent_of_strongest": null, "kinetic_energy_and_motion": "S 100%"}, {"frequency_cm-1": 130, "symmetry": "Eg", "area_percent_of_strongest": null, "kinetic_energy_and_motion": "Fe 64%, S 36%"}, {"frequency_cm-1": 184, "symmetry": "Bg", "area_percent_of_strongest": null, "kinetic_energy_and_motion": "S 100%"}, {"frequency_cm-1": 245, "symmetry": "Bg", "area_percent_of_strongest": null, "kinetic_energy_and_motion": "Fe 55%, S 45%"}, {"frequency_cm-1": 310, "symmetry": "Eg", "area_percent_of_strongest": null, "kinetic_energy_and_motion": "S 64%, Fe 36%; stretches Fe–S"}, {"frequency_cm-1": 366, "symmetry": "Ag", "area_percent_of_strongest": null, "kinetic_energy_and_motion": "S 100%; stretches Fe–S"}, {"frequency_cm-1": 400, "symmetry": "Bg", "area_percent_of_strongest": null, "kinetic_energy_and_motion": "S 55%, Fe 45%; stretches Fe–S"}], "optical_modes_by_where_symmetry_allows_them": {"Raman": "2Ag + 3Bg + 2Eg", "infrared": "2Au + 3Eu", "neither Raman nor infrared": "Bu"}, "mean_electronic_permittivity_in_PBEsol": null}, "structure": {"cell": {"a": 7.752, "c": 5.351}, "sites": [["Ba", "2a", 0, 0, 0], ["Fe", "4d", 0, 0.5, 0.25], ["S", "8h", 0.1945, 0.3801, 0]], "relaxed_in": "r²SCAN", "starting_structure": "a calculated one from the Materials Project"}, "ground_state": {"method": "r²SCAN", "program": "dft", "energy_above_hull_meV_per_atom": 9, "magnetic_order": "antiferromagnetic"}, "notes_on_the_results": {"notes": ["By the unsettled areas, the line of largest area, at 130 cm⁻¹ and of symmetry Eg, has an efficiency of 14115 × 10⁻⁹ per cm and steradian, and 50% of the area of all the lines. Together, they have 28079 × 10⁻⁹ per cm and steradian.", "With a least direct gap of only 0.72 eV in PBEsol, the Raman strengths are rough, and in our test a gap of 1.2 eV gave ZnO the wrong strongest line. They grow fast as a gap narrows, so any error in the gap shows in them, and a laser of 2.33 eV that is near the real gap, or above it, gives other strengths, by resonance.", "The lowest frequency is too near zero to tell whether the crystal would distort, since for such a vibration a real one under 34 cm⁻¹ can't be told from an imaginary one.", "An imaginary mode, Au at 27i cm⁻¹, isn't Raman-active, and so isn't among the lines.", "Its harmonic spectrum, by frozen waves, has a mode of 27i cm⁻¹ at Γ, so the crystal may distort at 0 K, and all of this is for the undistorted structure.", "The remaining notes are on the crystal's structure and ground state.", "The crystal lies 9 meV per atom above another structure of this formula, one from the Materials Project in space group I422.", "Without a U, the gap in r²SCAN of a compound with moments on an open d shell can be several times too narrow."]}, "run_times": {"this_property": ["r²SCAN finite-difference Γ-point phonons with their ground state (7 atoms, 96 k-points, spin-polarised): 2.2 min on 16 vCPUs (AMD EPYC).", "PBEsol single point, 3 runs (7 atoms, spin-polarised): from 6 s (81 k-points) to 12 s (256 k-points) on 4 vCPUs (Intel Xeon), summing to 24 s.", "PBEsol DFPT Raman tensors and χ⁽²⁾ with their ground state (7 atoms, 5×5×5 k-mesh, 800-point k-mesh for the field's response in a reduced basis, spin-polarised): 36 min on 16 vCPUs (AMD EPYC).", "PBEsol single point with band energies, 3 runs (7 atoms, 256 k-points, spin-polarised): from 16 s (bands at 17 k-points) to 27 s (bands at 119 k-points) on 4 vCPUs (Intel Xeon), summing to 65 s.", "Together these used 10 vCPU-hours."]}}